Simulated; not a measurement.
{"formula": "Cs2PtO2", "space_group": "I4/mmm", "property": "relaxed structure and formation energy", "method": {"name": "r²SCAN+rVV10", "program": "our DFT code", "known_error": "On compounds with a large volume per atom in our tests, it missed measured formation enthalpies by 0.06 eV per atom and volumes by 1.7% on average. Its competing phases and elements may have used any of our builds. Put on one zero, their energies agreed within 0.13 meV per atom in nine of ten, but about one magnetic run in fifty ended in another state."}, "notes": ["A learned potential took the relaxation's first steps, and DFT finished it. No distortion of lower symmetry was looked for, except any that an order of spins or orbitals brings, so the crystal may be unstable against one.", "The values with spin–orbit coupling rest on a further run, with no atom moved and the spins started along c. All the others leave it out. In our tests on six compounds, our DFT code and VASP differed by 0.01 eV per atom on average in the coupling's effect on the formation energy.", "The hull is built from a list of measured and predicted phases of these elements, in the same method. Most of those were relaxed by a learned potential and then loosely by DFT, which in a few left the potential's cell as it was.", "In our tests the cohesive energies of 22 transition metals missed by 0.4 eV per atom on average, and a compound carries its elements' errors in proportion.", "The formation energy is relative to bcc Cs, fcc Pt and O₂ molecules.", "Its gap is called direct or indirect in the zone of the magnetic cell, which is twice as large as the crystal's primitive cell and folds its bands.", "Without a U, the gap in r²SCAN+rVV10 of a compound with moments on an open d shell can be several times too narrow.", "With spin–orbit coupling a gap in r²SCAN+rVV10 is usually too narrow, so it needn't be nearer the real one than the gap without.", "The magnetic orders were compared without spin–orbit coupling, which is strong on Pt, and can change which is lowest.", "r²SCAN+rVV10 can choose the wrong magnetic order, or give one to a crystal that really has none."], "values": {"formation_energy_eV_per_atom": -1.196, "energy_above_hull_meV_per_atom": 0, "cohesive_energy_eV_per_atom": 3.87, "band_gap_eV": 1.6, "gap_is_direct": true, "least_direct_gap_eV": 1.6, "density_g_per_cm3": 6.1, "volume_Å3_per_atom": 26.85, "magnetic_order": "antiferromagnetic", "kind_of_order_is_decided_in_this_method": true, "net_moment_μB_per_formula_unit": 0.0, "formation_energy_with_spin_orbit_eV_per_atom": -1.185, "band_gap_with_spin_orbit_eV": 1.2, "dimensions_of_bonding": 3, "is_polar": false, "nearest_neighbours_Å": {"Pt–O": 1.84, "Cs–O": 3.02}, "neighbours": {"Cs": "5 O (1 at 3.02 and 4 at 3.13 Å) [CsO₅ square pyramid]", "Pt": "2 O at 1.84 Å (180° apart)", "O": "1 Pt at 1.84 Å and 5 Cs (1 at 3.02 and 4 at 3.13 Å)"}, "shortest_distances_of_other_pairs_Å": {"Cs–Pt": 3.73}, "lowest_mixture_of_other_formulas": [{"formula": "Cs3Pt2O4", "space_group": "Cmcm", "share_of_atoms": 0.6, "formation_energy_eV_per_atom": -1.228, "structure_is_by_analogy": true}, {"formula": "Cs3PtO2", "space_group": "Pnnm", "share_of_atoms": 0.4, "formation_energy_eV_per_atom": -1.101, "structure_is_from": "OQMD"}], "energy_above_that_mixture_meV_per_atom": -19}, "structure": {"cell": {"a": 4.414, "c": 13.782}, "sites": [["Cs", "4e", 0, 0, 0.3524], ["Pt", "2a", 0, 0, 0], ["O", "4e", 0, 0, 0.1336]], "relaxed_in": "r²SCAN+rVV10", "before_relaxation": {"source": "a calculated one, made by putting other elements into a structure from the Materials Project or the Crystallography Open Database and relaxing it with the learned potential PET-OMat", "space_group": "I4/mmm", "cell": {"a": 4.616, "c": 13.897}, "sites": [["Cs", "4e", 0, 0, 0.3521], ["Pt", "2a", 0, 0, 0], ["O", "4e", 0, 0, 0.1334]]}}, "notes_on_the_results": {"notes": ["Learned potentials relaxed some other structures of this formula and put them higher, and DFT didn't calculate them. The nearest is in space group Immm, and is estimated to lie about 100 meV per atom higher.", "The relaxed crystal is itself among the listed phases, one built by analogy with a form of Cs₂NiO₂."]}, "run_times": {"relaxation_and_ground_state": ["The learned potential PET-MAD, first guess at the structure, which DFT may not use (5 atoms): 9 s on 4 vCPUs (AMD EPYC).", "Our DFT code, r²SCAN+rVV10 single point, 10 runs: from 3 s (5 atoms, 75 k-points, spin-polarised, light settings) to 38 s (10 atoms, 144 k-points, spin-polarised) on 4 vCPUs, summing to 93 s.", "Our DFT code, r²SCAN+rVV10 relaxation (5 atoms, 75 k-points, spin-polarised, 5 steps): 5 s on 4 vCPUs (AMD EPYC 9R45).", "Our DFT code, r²SCAN+rVV10 single point with band energies (10 atoms, 144 k-points, bands at 99 k-points, spin-polarised): 12 s on 16 vCPUs (AMD EPYC).", "Our DFT code, r²SCAN+rVV10 single point with band energies, 2 runs (10 atoms, spin-polarised): 17 s (25 k-points, bands at 10 k-points) and 51 s (144 k-points, bands at 88 k-points) on 4 vCPUs (Intel Xeon).", "Our DFT code, r²SCAN+rVV10+SOC single point with band energies (10 atoms, 25 k-points, bands at 10 k-points): 72 s on 4 vCPUs (Intel Xeon 6975P-C).", "Our DFT code, r²SCAN+rVV10+SOC single point with band energies (10 atoms, 25 k-points, with a search for the band edges over many further k-points): 10 s on one H100 GPU.", "Together these used 20 vCPU-minutes and 10 s of an H100."]}}